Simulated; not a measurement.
{"formula": "Ba2AgSbO6", "space_group": "I4/m", "property": "phonon spectrum", "method": {"name": "harmonic phonons by finite displacements in r²SCAN", "program": "The DFT code for the forces and phonopy 4.13 for the interpolation, with our own scripts for the force constants and sums", "known_error": "In our tests of r²SCAN on insulators without moments, the highest optical frequency at Γ, without any longitudinal shift, was typically 1.3% from the measured one (91 crystals) and the entropy at 298 K 1.2% (62), with nine in ten within about 6 and 4%, but one soft polar mode was 30% too low."}, "notes": ["The force constants are from frozen waves at 4 distinct wavevectors, on a superlattice that is at least 11 Å across.", "The LO–TO splitting is from Born charges and ε∞ found by perturbation theory with r²SCAN.", "The sums over the modes are given whether or not the crystal survives to each temperature, and leave out anharmonicity and thermal expansion.", "An instability between the calculated wavevectors could be missed, as could a weak one to a uniform strain.", "The Debye temperature is that of a Debye spectrum with the same mean frequency, and can lie far from the usual one, which rests on the sound waves.", "Wavevectors q are in the reciprocal axes of the conventional cell.", "The values leave out spin–orbit coupling.", "The remaining notes are on the crystal's structure and ground state.", "In our tests on oxides and fluorides of Cu or Ag that is beyond divalent, the gap in r²SCAN was typically 45 to 65% narrower than HSE06's, which may itself be too wide."], "caution": "Some of these results are doubtful; see the notes after them.", "values": {"has_imaginary_modes": false, "highest_frequency_cm-1": 696, "optical_frequencies_at_gamma_cm-1": [92, 92, 102, 119, 119, 127, 127, 131, 164, 208, 209, 223, 223, 253, 279, 279, 309, 309, 328, 328, 351, 536, 542, 595, 595, 631, 679], "frequencies_at_zone_boundary_cm-1": {"q = (1/2, 0, 1/2)": [60, 71, 88, 93, 96, 100, 131, 139, 145, 164, 167, 177, 177, 198, 200, 237, 261, 298, 298, 306, 324, 332, 370, 386, 550, 558, 581, 609, 649, 696], "q = (1/2, 1/2, 0)": [65, 73, 81, 86, 98, 128, 128, 135, 135, 143, 154, 155, 207, 218, 222, 255, 261, 273, 298, 318, 327, 333, 372, 388, 534, 591, 594, 596, 629, 672], "q = (0, 0, 1)": [67, 69, 69, 77, 77, 112, 112, 115, 117, 150, 150, 177, 216, 217, 228, 228, 291, 291, 312, 312, 319, 319, 324, 376, 539, 593, 597, 597, 642, 671]}, "dispersion_cm-1": {"(ζ, 0, 0)": {"ζ = 0": [0, 0, 0, 92, 92, 102, 119, 126, 127, 127, 131, 164, 208, 209, 223, 226, 253, 279, 301, 309, 328, 328, 351, 386, 536, 542, 595, 631, 664, 679], "ζ = 1/2*": [53, 74, 86, 90, 101, 109, 122, 136, 152, 161, 172, 182, 183, 196, 201, 237, 261, 292, 299, 304, 326, 336, 367, 382, 547, 558, 581, 631, 631, 696], "ζ = 1": [67, 69, 69, 77, 77, 112, 112, 115, 117, 150, 150, 177, 216, 217, 228, 228, 291, 291, 312, 312, 319, 319, 324, 376, 539, 593, 597, 597, 642, 671]}, "(ζ, ζ, 0)": {"ζ = 0": [0, 0, 0, 92, 92, 102, 119, 126, 127, 127, 131, 164, 208, 209, 223, 226, 253, 279, 301, 309, 328, 328, 351, 386, 536, 542, 595, 631, 664, 679], "ζ = 1/4*": [40, 64, 94, 99, 106, 107, 115, 124, 129, 141, 158, 172, 191, 208, 212, 247, 255, 281, 298, 308, 327, 341, 360, 380, 536, 562, 592, 629, 632, 688], "ζ = 1/2": [65, 73, 81, 86, 98, 128, 128, 135, 135, 143, 154, 155, 207, 218, 222, 255, 261, 273, 298, 318, 327, 333, 372, 388, 534, 591, 594, 596, 629, 672]}, "(0, 0, ζ)": {"ζ = 0": [0, 0, 0, 92, 92, 102, 119, 119, 127, 127, 140, 204, 208, 209, 223, 223, 279, 279, 300, 309, 309, 328, 328, 351, 536, 542, 595, 595, 661, 679], "ζ = 1/2*": [27, 27, 70, 86, 95, 95, 111, 111, 132, 136, 136, 187, 211, 217, 223, 223, 291, 291, 310, 310, 312, 323, 323, 364, 541, 560, 596, 596, 655, 676], "ζ = 1": [67, 69, 69, 77, 77, 112, 112, 115, 117, 150, 150, 177, 216, 217, 228, 228, 291, 291, 312, 312, 319, 319, 324, 376, 539, 593, 597, 597, 642, 671]}}, "density_of_states": {"bin_width_cm-1": 40, "percent_of_modes": [1, 8, 13, 14, 7, 9, 6, 10, 7, 6, 0, 0, 0, 5, 5, 4, 3, 3]}, "mean_frequency_cm-1": 281, "mean_frequency_by_element_cm-1": {"Ag": 193, "Ba": 102, "Sb": 222, "O": 364}, "debye_temperature_of_the_mean_frequency_K": 538, "widest_gap_cm-1": 146, "branch_groups": [{"branches": 24, "range_cm-1": [0, 388], "kinetic_energy_percent": {"O": 51, "Ba": 25, "Ag": 12, "Sb": 12}}, {"branches": 5, "range_cm-1": [534, 664], "kinetic_energy_percent": {"O": 94}}, {"branches": 1, "range_cm-1": [671, 696], "kinetic_energy_percent": {"O": 97}}], "zero_point_energy_meV_per_atom": 52.2, "vibrational_free_energy_meV_per_atom": {"50 K": 52, "100 K": 49, "200 K": 36, "298 K": 13, "600 K": -94, "1000 K": -293}, "vibrational_entropy_J_per_K_mol_atoms": {"50 K": 2.4, "100 K": 7.9, "200 K": 17.9, "298 K": 25.6, "600 K": 41.4, "1000 K": 53.7}, "isochoric_heat_capacity_J_per_K_mol_atoms": {"50 K": 4.9, "100 K": 11.1, "200 K": 17.7, "298 K": 20.8, "600 K": 23.7, "1000 K": 24.5}, "isochoric_specific_heat_at_298_K_J_per_g_K": 0.346, "mean_on_site_force_constant_N_per_m": {"Ag": 316, "Ba": 99, "Sb": 485, "O": 156}, "rms_displacement_along_one_axis_at_298_K_Å": null, "rms_displacement_along_one_axis_at_0_K_Å": null, "rms_displacement_by_axis_at_298_K_Å": null}, "structure": {"cell": {"a": 5.629, "c": 9.213}, "sites": [["Ag", "2a", 0, 0, 0], ["Ba", "4d", 0, 0.5, 0.25], ["Sb", "2b", 0, 0, 0.5], ["O", "4e", 0, 0, 0.2896], ["O", "8h", 0.201, 0.2992, 0]], "relaxed_in": "r²SCAN", "starting_structure": "a calculated one from the Alexandria database"}, "ground_state": {"method": "r²SCAN", "program": "dft", "energy_above_hull_meV_per_atom": 28, "magnetic_order": "none"}, "notes_on_the_results": {"notes": ["No mode is imaginary at the wavevectors that were calculated. Between them the interpolation dips to 5i cm⁻¹ in a few modes, which is probably its own error.", "The optical frequencies at Γ are without the shift of the longitudinal modes, which takes none above the highest.", "The zone's boundary is listed only where a wave doubles the cell. The softest mode there has 70% of its kinetic energy on Ba, 16% on Sb and 15% on O.", "The displacements are unsettled and may be far off, and the sums at 50 to 200 K are less sure than the rest, since they rest on the longest waves, which the interpolation makes too soft.", "The dispersion's lines are in the reciprocal axes of the conventional cell, and run from Γ up to the wave that doubles the primitive cell. A point with * is interpolated, which is least sure for the lowest branches, and can make a real mode imaginary. At ζ = 0 the longitudinal modes have their shift for that direction. Here the interpolation may well make the lowest modes too soft."]}, "run_times": {"this_property": ["r²SCAN single point, 13 runs (10 atoms, 6×6×6 k-mesh): 14 to 34 s each on 4 vCPUs (AMD EPYC), summing to 6.3 min.", "r²SCAN single point, 32 runs (20 atoms, 108 k-points): 12 to 24 s each on 16 vCPUs (AMD EPYC), summing to 9.7 min.", "r²SCAN DFPT permittivity and Born charges with their ground state (10 atoms, 144 k-points, further k-points of its own for the field's response): 12 s on 16 vCPUs (AMD EPYC).", "phonopy, phonon spectrum and thermal properties from given force constants (10 atoms): 3 s on 4 vCPUs (AMD EPYC).", "phonopy, phonon density of states from given force constants (10 atoms): 2 s on 4 vCPUs (AMD EPYC).", "phonopy, phonon dispersion from given force constants (10 atoms): 2 s on 4 vCPUs (AMD EPYC).", "Together these used 3.1 vCPU-hours."]}}